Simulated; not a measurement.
{"material": "amorphous Ca₀.₉Ta₀.₁O₁.₁₅ on GaN", "family": "amorphous insulators on GaN and silicon carbide", "design": {"channel": "GaN", "host": "Ca", "guest": "Ta", "share": 0.1, "nitrogen": 0}, "what": "one periodic stack of amorphous Ca₀.₉Ta₀.₁O₁.₁₅ and GaN(0001), with two interfaces", "formula": "Ca50Ga120Ta6H18N120O74", "method": "Quenched from the melt with the learned potential PET-MAD, and partly relaxed in r²SCAN with the channel's inner planes held. The barriers use this stack's line-up, HSE06 edges for the channel, and dielectric-dependent PBE0 edges for the vibrating glass. The channel is two mirrored halves, whose backs are capped with hydrogen and face each other across a gap.", "check_against_measurements": {"summary": "Barriers for holes were compared with 18 photoemission values from three groups, mostly of simple oxides on GaN. A change of insulator within one group's values was 0.63 eV off, against 1.03 eV for predicting no change, but among the metal oxides alone it was hardly better than predicting no change. Barriers for electrons failed the same check (1.6 eV off, no better than no change), and oxynitrides, the interface's own dipole and the other properties are unchecked.", "properties": {"barrier for holes": {"bar": "missed, with an error in a change of 0.63 eV, where 0.5 was allowed and predicting no change gives 1.03", "least_change_taken_as_resolved": "0.65 eV"}}, "failed": {"barrier for electrons": "an error in a change of 1.63 eV, against a bar of 0.50 and 1.60 for predicting no change"}}, "known_limit": "Against 12 measured cases on GaN and SiC, ten of this method's conduction edges were within about 0.8 eV, as often high as low. MgO's was about 3 eV too low, and that of an oxide of Al and Ti 1.5 eV too high. So a change in the barrier for electrons between insulators was no better than predicting none.", "caveats": ["By our own rule, a cell is partly crystallised if its cations' strongest Bragg peak is over half a perfect crystal's. Glassy ones have 0.15 to 0.4 of it, and some lie between.", "The hybrid's gaps of these glasses can miss those of real films by about 2 eV either way. Silica's is 9.9 eV against a measured 8.9 (Afanas'ev and Stesmans, 2000), and MgO's barriers on GaN are 2.3 eV for holes and 0.1 for electrons, against a measured 1.2 and 2.8 (Supardan and colleagues, 2019)."], "quench_ps": 13.8, "partly_crystallised": false, "strongest_bragg_peak_of_the_cations": 0.183, "barriers_ev": {"electrons": 1.946, "holes": 0.103}, "r2scan_gap_at_one_k_point_ev": 1.647, "largest_force_left_ev_angstrom": 0.295, "structure_from_learned_potential": {"lattice_angstrom": [[9.567, 5.524, 0.0], [-9.567, 5.524, 0.0], [0.0, 0.0, 52.3]], "sites_fractional": [["Ga", 0.999, 0.4904, 0.5404], ["Ga", 0.1717, 0.8411, 0.5391], ["Ga", 0.9919, 0.9895, 0.5347], ["Ga", 0.1722, 0.3252, 0.5402], ["Ga", 0.3325, 0.6646, 0.5289], ["Ga", 0.3343, 0.1624, 0.5357], ["Ga", 0.5078, 0.502, 0.5367], ["Ga", 0.6705, 0.8323, 0.5358], ["Ga", 0.5023, 0.9954, 0.5375], ["Ga", 0.668, 0.3314, 0.5286], ["Ga", 0.8423, 0.6669, 0.5381], ["Ga", 0.8352, 0.1645, 0.5361], ["N", 0.1635, 0.6645, 0.5263], ["N", 0.3392, 0.9988, 0.5242], ["N", 0.1659, 0.161, 0.5245], ["N", 0.3352, 0.4963, 0.5251], ["N", 0.5007, 0.8303, 0.5229], ["N", 0.5007, 0.3331, 0.5234], ["N", 0.6734, 0.6657, 0.5245], ["N", 0.8298, 0.9992, 0.5225], ["N", 0.6668, 0.1634, 0.5235], ["N", 0.8388, 0.4963, 0.5242], ["N", 0.0049, 0.8273, 0.5233], ["N", 0.0075, 0.331, 0.5258], ["Ga", 0.1632, 0.6669, 0.4872], ["Ga", 0.3336, 0.9991, 0.4872], ["Ga", 0.1658, 0.166, 0.4872], ["Ga", 0.3328, 0.4968, 0.4865], ["Ga", 0.5021, 0.835, 0.4858], ["Ga", 0.4982, 0.3331, 0.4858], ["Ga", 0.6684, 0.667, 0.4872], ["Ga", 0.8331, 0.0001, 0.4861], ["Ga", 0.6668, 0.1641, 0.4859], ["Ga", 0.8366, 0.5024, 0.4865], ["Ga", 0.0008, 0.8325, 0.4868], ["Ga", 0.0017, 0.3335, 0.4881], ["N", 0.0, 0.5, 0.4746], ["N", 0.1667, 0.8333, 0.4746], ["N", 0.0, 0.0, 0.4746], ["N", 0.1667, 0.3333, 0.4746], ["N", 0.3333, 0.6667, 0.4746], ["N", 0.3333, 0.1667, 0.4746], ["N", 0.5, 0.5, 0.4746], ["N", 0.6667, 0.8333, 0.4746], ["N", 0.5, 0.0, 0.4746], ["N", 0.6667, 0.3333, 0.4746], ["N", 0.8333, 0.6667, 0.4746], ["N", 0.8333, 0.1667, 0.4746], ["Ga", 0.0, 0.5, 0.4372], ["Ga", 0.1667, 0.8333, 0.4372], ["Ga", 0.0, 0.0, 0.4372], ["Ga", 0.1667, 0.3333, 0.4372], ["Ga", 0.3333, 0.6667, 0.4372], ["Ga", 0.3333, 0.1667, 0.4372], ["Ga", 0.5, 0.5, 0.4372], ["Ga", 0.6667, 0.8333, 0.4372], ["Ga", 0.5, 0.0, 0.4372], ["Ga", 0.6667, 0.3333, 0.4372], ["Ga", 0.8333, 0.6667, 0.4372], ["Ga", 0.8333, 0.1667, 0.4372], ["N", 0.1667, 0.6667, 0.4249], ["N", 0.3333, 1.0, 0.4249], ["N", 0.1667, 0.1667, 0.4249], ["N", 0.3333, 0.5, 0.4249], ["N", 0.5, 0.8333, 0.4249], ["N", 0.5, 0.3333, 0.4249], ["N", 0.6667, 0.6667, 0.4249], ["N", 0.8333, 1.0, 0.4249], ["N", 0.6667, 0.1667, 0.4249], ["N", 0.8333, 0.5, 0.4249], ["N", 0.0, 0.8333, 0.4249], ["N", 1.0, 0.3333, 0.4249], ["Ga", 0.1667, 0.6667, 0.3875], ["Ga", 0.3333, 1.0, 0.3875], ["Ga", 0.1667, 0.1667, 0.3875], ["Ga", 0.3333, 0.5, 0.3875], ["Ga", 0.5, 0.8333, 0.3875], ["Ga", 0.5, 0.3333, 0.3875], ["Ga", 0.6667, 0.6667, 0.3875], ["Ga", 0.8333, 1.0, 0.3875], ["Ga", 0.6667, 0.1667, 0.3875], ["Ga", 0.8333, 0.5, 0.3875], ["Ga", 0.0, 0.8333, 0.3875], ["Ga", 1.0, 0.3333, 0.3875], ["N", 0.0, 0.5, 0.3753], ["N", 0.1667, 0.8333, 0.3753], ["N", 0.0, 0.0, 0.3753], ["N", 0.1667, 0.3333, 0.3753], ["N", 0.3333, 0.6667, 0.3753], ["N", 0.3333, 0.1667, 0.3753], ["N", 0.5, 0.5, 0.3753], ["N", 0.6667, 0.8333, 0.3753], ["N", 0.5, 0.0, 0.3753], ["N", 0.6667, 0.3333, 0.3753], ["N", 0.8333, 0.6667, 0.3753], ["N", 0.8333, 0.1667, 0.3753], ["Ga", 0.0, 0.5, 0.3378], ["Ga", 0.1667, 0.8333, 0.3378], ["Ga", 0.0, 0.0, 0.3378], ["Ga", 0.1667, 0.3333, 0.3378], ["Ga", 0.3333, 0.6667, 0.3378], ["Ga", 0.3333, 0.1667, 0.3378], ["Ga", 0.5, 0.5, 0.3378], ["Ga", 0.6667, 0.8333, 0.3378], ["Ga", 0.5, 0.0, 0.3378], ["Ga", 0.6667, 0.3333, 0.3378], ["Ga", 0.8333, 0.6667, 0.3378], ["Ga", 0.8333, 0.1667, 0.3378], ["N", 0.1667, 0.6667, 0.3256], ["N", 0.3333, 1.0, 0.3256], ["N", 0.1667, 0.1667, 0.3256], ["N", 0.3333, 0.5, 0.3256], ["N", 0.5, 0.8333, 0.3256], ["N", 0.5, 0.3333, 0.3256], ["N", 0.6667, 0.6667, 0.3256], ["N", 0.8333, 1.0, 0.3256], ["N", 0.6667, 0.1667, 0.3256], ["N", 0.8333, 0.5, 0.3256], ["N", 0.0, 0.8333, 0.3256], ["N", 1.0, 0.3333, 0.3256], ["H", 0.3333, 1.0, 0.3061], ["H", 0.1667, 0.1667, 0.3061], ["H", 0.3333, 0.5, 0.3061], ["H", 0.5, 0.8333, 0.3061], ["H", 0.6667, 0.6667, 0.3061], ["H", 0.6667, 0.1667, 0.3061], ["H", 0.8333, 0.5, 0.3061], ["H", 0.0, 0.8333, 0.3061], ["H", 1.0, 0.3333, 0.3061], ["Ga", 0.0263, 0.5053, 0.0003], ["Ga", 0.1695, 0.8392, 0.0079], ["Ga", 0.9918, 0.9981, 0.9986], ["Ga", 0.1707, 0.3263, 0.9969], ["Ga", 0.3171, 0.6525, 0.9994], ["Ga", 0.3391, 0.1662, 0.9984], ["Ga", 0.5013, 0.5113, 0.0001], ["Ga", 0.6621, 0.823, 0.0069], ["Ga", 0.4977, 0.9861, 0.9997], ["Ga", 0.6707, 0.3426, 0.9985], ["Ga", 0.8466, 0.6668, 0.998], ["Ga", 0.8273, 0.1679, 0.9965], ["N", 0.1704, 0.6749, 0.0154], ["N", 0.3399, 0.0009, 0.0133], ["N", 0.1659, 0.1593, 0.0109], ["N", 0.3268, 0.4934, 0.0125], ["N", 0.4905, 0.8166, 0.0131], ["N", 0.5024, 0.3414, 0.0112], ["N", 0.6796, 0.6649, 0.0131], ["N", 0.8252, 0.0003, 0.0122], ["N", 0.6618, 0.1667, 0.0106], ["N", 0.8483, 0.5008, 0.0109], ["N", 0.0008, 0.8372, 0.0123], ["N", 0.0018, 0.3261, 0.0104], ["Ga", 0.167, 0.666, 0.0518], ["Ga", 0.3363, 0.0027, 0.0506], ["Ga", 0.1671, 0.1664, 0.0485], ["Ga", 0.3319, 0.4984, 0.0494], ["Ga", 0.4969, 0.8313, 0.0504], ["Ga", 0.5005, 0.3343, 0.0488], ["Ga", 0.6681, 0.6642, 0.0505], ["Ga", 0.8341, 0.0025, 0.0499], ["Ga", 0.6669, 0.1675, 0.0484], ["Ga", 0.8354, 0.4998, 0.0488], ["Ga", 0.9976, 0.8337, 0.0502], ["Ga", 0.0003, 0.3314, 0.0486], ["N", 0.0, 0.5, 0.0619], ["N", 0.1667, 0.8333, 0.0619], ["N", 0.0, 0.0, 0.0619], ["N", 0.1667, 0.3333, 0.0619], ["N", 0.3333, 0.6667, 0.0619], ["N", 0.3333, 0.1667, 0.0619], ["N", 0.5, 0.5, 0.0619], ["N", 0.6667, 0.8333, 0.0619], ["N", 0.5, 0.0, 0.0619], ["N", 0.6667, 0.3333, 0.0619], ["N", 0.8333, 0.6667, 0.0619], ["N", 0.8333, 0.1667, 0.0619], ["Ga", 0.0, 0.5, 0.0993], ["Ga", 0.1667, 0.8333, 0.0993], ["Ga", 0.0, 0.0, 0.0993], ["Ga", 0.1667, 0.3333, 0.0993], ["Ga", 0.3333, 0.6667, 0.0993], ["Ga", 0.3333, 0.1667, 0.0993], ["Ga", 0.5, 0.5, 0.0993], ["Ga", 0.6667, 0.8333, 0.0993], ["Ga", 0.5, 0.0, 0.0993], ["Ga", 0.6667, 0.3333, 0.0993], ["Ga", 0.8333, 0.6667, 0.0993], ["Ga", 0.8333, 0.1667, 0.0993], ["N", 0.1667, 0.6667, 0.1116], ["N", 0.3333, 1.0, 0.1116], ["N", 0.1667, 0.1667, 0.1116], ["N", 0.3333, 0.5, 0.1116], ["N", 0.5, 0.8333, 0.1116], ["N", 0.5, 0.3333, 0.1116], ["N", 0.6667, 0.6667, 0.1116], ["N", 0.8333, 1.0, 0.1116], ["N", 0.6667, 0.1667, 0.1116], ["N", 0.8333, 0.5, 0.1116], ["N", 0.0, 0.8333, 0.1116], ["N", 1.0, 0.3333, 0.1116], ["Ga", 0.1667, 0.6667, 0.149], ["Ga", 0.3333, 1.0, 0.149], ["Ga", 0.1667, 0.1667, 0.149], ["Ga", 0.3333, 0.5, 0.149], ["Ga", 0.5, 0.8333, 0.149], ["Ga", 0.5, 0.3333, 0.149], ["Ga", 0.6667, 0.6667, 0.149], ["Ga", 0.8333, 1.0, 0.149], ["Ga", 0.6667, 0.1667, 0.149], ["Ga", 0.8333, 0.5, 0.149], ["Ga", 0.0, 0.8333, 0.149], ["Ga", 1.0, 0.3333, 0.149], ["N", 0.0, 0.5, 0.1612], ["N", 0.1667, 0.8333, 0.1612], ["N", 0.0, 0.0, 0.1612], ["N", 0.1667, 0.3333, 0.1612], ["N", 0.3333, 0.6667, 0.1612], ["N", 0.3333, 0.1667, 0.1612], ["N", 0.5, 0.5, 0.1612], ["N", 0.6667, 0.8333, 0.1612], ["N", 0.5, 0.0, 0.1612], ["N", 0.6667, 0.3333, 0.1612], ["N", 0.8333, 0.6667, 0.1612], ["N", 0.8333, 0.1667, 0.1612], ["Ga", 0.0, 0.5, 0.1986], ["Ga", 0.1667, 0.8333, 0.1986], ["Ga", 0.0, 0.0, 0.1986], ["Ga", 0.1667, 0.3333, 0.1986], ["Ga", 0.3333, 0.6667, 0.1986], ["Ga", 0.3333, 0.1667, 0.1986], ["Ga", 0.5, 0.5, 0.1986], ["Ga", 0.6667, 0.8333, 0.1986], ["Ga", 0.5, 0.0, 0.1986], ["Ga", 0.6667, 0.3333, 0.1986], ["Ga", 0.8333, 0.6667, 0.1986], ["Ga", 0.8333, 0.1667, 0.1986], ["N", 0.1667, 0.6667, 0.2109], ["N", 0.3333, 1.0, 0.2109], ["N", 0.1667, 0.1667, 0.2109], ["N", 0.3333, 0.5, 0.2109], ["N", 0.5, 0.8333, 0.2109], ["N", 0.5, 0.3333, 0.2109], ["N", 0.6667, 0.6667, 0.2109], ["N", 0.8333, 1.0, 0.2109], ["N", 0.6667, 0.1667, 0.2109], ["N", 0.8333, 0.5, 0.2109], ["N", 0.0, 0.8333, 0.2109], ["N", 1.0, 0.3333, 0.2109], ["H", 0.3333, 1.0, 0.2304], ["H", 0.1667, 0.1667, 0.2304], ["H", 0.3333, 0.5, 0.2304], ["H", 0.5, 0.8333, 0.2304], ["H", 0.6667, 0.6667, 0.2304], ["H", 0.6667, 0.1667, 0.2304], ["H", 0.8333, 0.5, 0.2304], ["H", 0.0, 0.8333, 0.2304], ["H", 1.0, 0.3333, 0.2304], ["O", 0.2004, 0.3171, 0.5751], ["Ca", 0.7408, 0.5455, 0.8099], ["O", 0.6185, 0.8096, 0.6172], ["Ca", 0.4427, 0.9553, 0.6879], ["O", 0.2161, 0.795, 0.8031], ["O", 0.2683, 0.171, 0.6183], ["O", 0.6248, 0.8416, 0.841], ["O", 0.9822, 0.8362, 0.6272], ["Ca", 0.308, 0.2098, 0.9318], ["O", 0.9437, 0.5485, 0.6286], ["O", 0.6283, 0.9901, 0.9087], ["O", 0.3037, 0.4888, 0.7456], ["Ca", 0.6533, 0.0587, 0.8354], ["O", 0.4684, 0.1581, 0.9112], ["Ca", 0.0508, 0.9954, 0.7096], ["Ca", 0.0096, 0.2895, 0.5983], ["O", 0.4558, 0.3343, 0.7292], ["Ca", 0.7923, 0.7692, 0.5948], ["O", 0.7715, 0.028, 0.6791], ["O", 0.8385, 0.7605, 0.7935], ["O", 0.4608, 0.7484, 0.7821], ["O", 0.8313, 0.9434, 0.7251], ["Ta", 0.6793, 0.8521, 0.6978], ["O", 0.8744, 0.8682, 0.8671], ["Ta", 0.5322, 0.0621, 0.8903], ["Ca", 0.0005, 0.139, 0.7527], ["O", 0.4039, 0.0222, 0.6489], ["Ca", 0.2306, 0.5695, 0.7831], ["O", 0.3687, 0.1402, 0.9657], ["Ta", 0.3839, 0.136, 0.7278], ["O", 0.878, 0.6721, 0.9636], ["Ca", 0.559, 0.6175, 0.6488], ["O", 0.5074, 0.9429, 0.9665], ["O", 0.682, 0.3711, 0.9635], ["O", 0.5436, 0.3098, 0.6082], ["O", 0.4782, 0.0854, 0.7506], ["O", 0.3884, 0.4614, 0.619], ["Ca", 0.4798, 0.644, 0.8182], ["Ca", 0.8665, 0.6618, 0.8716], ["O", 0.5273, 0.9868, 0.5715], ["Ca", 0.9043, 0.3017, 0.7918], ["Ta", 0.6995, 0.9945, 0.5928], ["O", 0.4498, 0.4343, 0.9189], ["Ca", 0.772, 0.4538, 0.5974], ["Ca", 0.4308, 0.7115, 0.7402], ["Ca", 0.0333, 0.7197, 0.7752], ["O", 0.9374, 0.9352, 0.5666], ["Ca", 0.0828, 0.4304, 0.7334], ["O", 0.2389, 0.5192, 0.8258], ["Ca", 0.1107, 0.0111, 0.5915], ["Ca", 0.0978, 0.7198, 0.7125], ["O", 0.6306, 0.0686, 0.6166], ["Ca", 0.1013, 0.6808, 0.5965], ["O", 0.2862, 0.6945, 0.6181], ["Ca", 0.6784, 0.8337, 0.8839], ["O", 0.3497, 0.1751, 0.5705], ["O", 0.2422, 0.147, 0.842], ["Ca", 0.6824, 0.1359, 0.7284], ["Ca", 0.4322, 0.0656, 0.6001], ["O", 0.5128, 0.6073, 0.9699], ["O", 0.5391, 0.1795, 0.7005], ["Ca", 0.2383, 0.2917, 0.6487], ["O", 0.6551, 0.2046, 0.8697], ["Ca", 0.8736, 0.9588, 0.6471], ["Ca", 0.3445, 0.3453, 0.7678], ["Ca", 0.1089, 0.6268, 0.8325], ["O", 0.4945, 0.0928, 0.8154], ["Ca", 0.4306, 0.6462, 0.593], ["O", 0.7627, 0.4899, 0.6713], ["O", 0.1696, 0.5607, 0.9723], ["Ca", 0.0988, 0.998, 0.8742], ["Ca", 0.4774, 0.8658, 0.638], ["O", 0.8169, 0.1678, 0.9609], ["Ca", 0.1321, 0.5533, 0.6517], ["O", 0.086, 0.7846, 0.8583], ["O", 0.0937, 0.2303, 0.7158], ["O", 0.8813, 0.1384, 0.8213], ["O", 0.9537, 0.7559, 0.7353], ["Ca", 0.1768, 0.9582, 0.6541], ["Ca", 0.3102, 0.4076, 0.7074], ["O", 0.8411, 0.6297, 0.5717], ["O", 0.1194, 0.307, 0.7832], ["Ca", 0.7745, 0.7617, 0.7516], ["Ta", 0.8787, 0.6431, 0.6495], ["O", 0.1681, 0.6576, 0.7482], ["Ca", 0.4193, 0.93, 0.784], ["O", 0.129, 0.4867, 0.6925], ["O", 0.0799, 0.0823, 0.6686], ["O", 0.8148, 0.157, 0.5708], ["O", 0.0647, 0.3326, 0.6407], ["O", 0.4971, 0.4897, 0.5717], ["Ca", 0.2761, 0.9508, 0.8352], ["Ca", 0.8833, 0.4945, 0.9446], ["Ca", 0.8385, 0.9093, 0.8258], ["O", 0.1954, 0.3095, 0.9618], ["O", 0.2221, 0.1078, 0.7464], ["O", 0.7248, 0.7876, 0.9237], ["O", 0.8736, 0.2514, 0.7504], ["Ca", 0.5624, 0.1495, 0.9507], ["O", 0.7266, 0.5997, 0.6259], ["Ca", 0.476, 0.2812, 0.8298], ["O", 0.6397, 0.8208, 0.5701], ["Ca", 0.5455, 0.2707, 0.658], ["Ca", 0.6504, 0.5726, 0.9411], ["O", 0.9945, 0.4735, 0.5752], ["Ca", 0.0014, 0.1615, 0.9417], ["Ca", 0.9428, 0.8477, 0.9337], ["O", 0.4097, 0.9353, 0.8678], ["O", 0.0931, 0.063, 0.9151], ["O", 0.7617, 0.7615, 0.6741], ["O", 0.667, 0.4868, 0.8517], ["Ca", 0.333, 0.5162, 0.9442], ["O", 0.4997, 0.4429, 0.8012], ["O", 0.6025, 0.6763, 0.7201], ["Ca", 0.1385, 0.28, 0.8248], ["O", 0.5103, 0.7737, 0.6743], ["O", 0.1929, 0.8735, 0.5737], ["Ca", 0.6799, 0.9244, 0.9481], ["O", 0.9344, 0.5162, 0.8019], ["Ca", 0.9822, 0.2375, 0.6805], ["Ca", 0.6319, 0.503, 0.7028], ["Ta", 0.3923, 0.3303, 0.5955], ["O", 0.2612, 0.9739, 0.7052], ["O", 0.0526, 0.733, 0.6697], ["O", 0.5636, 0.9111, 0.7181], ["O", 0.9345, 0.9756, 0.9654], ["O", 0.8003, 0.544, 0.9106], ["O", 0.4493, 0.4069, 0.673], ["Ca", 0.5982, 0.3901, 0.891], ["O", 0.8745, 0.0429, 0.6082]]}, "structure_after_r2scan": {"lattice_angstrom": [[9.567, 5.524, 0.0], [-9.567, 5.524, 0.0], [0.0, 0.0, 52.3]], "sites_fractional": [["Ga", 0.001, 0.4959, 0.5402], ["Ga", 0.1702, 0.846, 0.539], ["Ga", 0.992, 0.994, 0.5351], ["Ga", 0.1709, 0.3294, 0.54], ["Ga", 0.332, 0.6673, 0.5289], ["Ga", 0.3348, 0.1673, 0.537], ["Ga", 0.5063, 0.5066, 0.537], ["Ga", 0.6707, 0.838, 0.5364], ["Ga", 0.5011, 0.9997, 0.5382], ["Ga", 0.6681, 0.334, 0.5294], ["Ga", 0.84, 0.6696, 0.5386], ["Ga", 0.835, 0.1686, 0.5362], ["N", 0.1644, 0.6698, 0.5259], ["N", 0.339, 0.0041, 0.5245], ["N", 0.1665, 0.1647, 0.5248], ["N", 0.3339, 0.4989, 0.5246], ["N", 0.5002, 0.8344, 0.5235], ["N", 0.5014, 0.3375, 0.524], ["N", 0.6723, 0.6705, 0.5247], ["N", 0.8299, 0.0033, 0.5226], ["N", 0.6658, 0.1658, 0.5235], ["N", 0.8384, 0.4998, 0.5246], ["N", 0.0022, 0.8308, 0.5235], ["N", 0.007, 0.3348, 0.5256], ["Ga", 0.1633, 0.6676, 0.4873], ["Ga", 0.3338, 0.0002, 0.4876], ["Ga", 0.1661, 0.1664, 0.4876], ["Ga", 0.3326, 0.497, 0.4867], ["Ga", 0.5024, 0.8358, 0.4862], ["Ga", 0.4982, 0.3334, 0.4864], ["Ga", 0.6684, 0.6678, 0.4876], ["Ga", 0.8331, 0.0005, 0.4864], ["Ga", 0.6665, 0.1645, 0.4863], ["Ga", 0.8364, 0.5026, 0.4869], ["Ga", 0.0003, 0.8328, 0.4871], ["Ga", 0.0018, 0.3338, 0.4881], ["N", 0.0, 0.5, 0.4746], ["N", 0.1667, 0.8333, 0.4746], ["N", 0.0, 0.0, 0.4746], ["N", 0.1667, 0.3333, 0.4746], ["N", 0.3333, 0.6667, 0.4746], ["N", 0.3333, 0.1667, 0.4746], ["N", 0.5, 0.5, 0.4746], ["N", 0.6667, 0.8333, 0.4746], ["N", 0.5, 0.0, 0.4746], ["N", 0.6667, 0.3333, 0.4746], ["N", 0.8333, 0.6667, 0.4746], ["N", 0.8333, 0.1667, 0.4746], ["Ga", 0.0, 0.5, 0.4372], ["Ga", 0.1667, 0.8333, 0.4372], ["Ga", 0.0, 0.0, 0.4372], ["Ga", 0.1667, 0.3333, 0.4372], ["Ga", 0.3333, 0.6667, 0.4372], ["Ga", 0.3333, 0.1667, 0.4372], ["Ga", 0.5, 0.5, 0.4372], ["Ga", 0.6667, 0.8333, 0.4372], ["Ga", 0.5, 0.0, 0.4372], ["Ga", 0.6667, 0.3333, 0.4372], ["Ga", 0.8333, 0.6667, 0.4372], ["Ga", 0.8333, 0.1667, 0.4372], ["N", 0.1667, 0.6667, 0.4249], ["N", 0.3333, 1.0, 0.4249], ["N", 0.1667, 0.1667, 0.4249], ["N", 0.3333, 0.5, 0.4249], ["N", 0.5, 0.8333, 0.4249], ["N", 0.5, 0.3333, 0.4249], ["N", 0.6667, 0.6667, 0.4249], ["N", 0.8333, 1.0, 0.4249], ["N", 0.6667, 0.1667, 0.4249], ["N", 0.8333, 0.5, 0.4249], ["N", 0.0, 0.8333, 0.4249], ["N", 1.0, 0.3333, 0.4249], ["Ga", 0.1667, 0.6667, 0.3875], ["Ga", 0.3333, 1.0, 0.3875], ["Ga", 0.1667, 0.1667, 0.3875], ["Ga", 0.3333, 0.5, 0.3875], ["Ga", 0.5, 0.8333, 0.3875], ["Ga", 0.5, 0.3333, 0.3875], ["Ga", 0.6667, 0.6667, 0.3875], ["Ga", 0.8333, 1.0, 0.3875], ["Ga", 0.6667, 0.1667, 0.3875], ["Ga", 0.8333, 0.5, 0.3875], ["Ga", 0.0, 0.8333, 0.3875], ["Ga", 1.0, 0.3333, 0.3875], ["N", 0.0, 0.5, 0.3753], ["N", 0.1667, 0.8333, 0.3753], ["N", 0.0, 0.0, 0.3753], ["N", 0.1667, 0.3333, 0.3753], ["N", 0.3333, 0.6667, 0.3753], ["N", 0.3333, 0.1667, 0.3753], ["N", 0.5, 0.5, 0.3753], ["N", 0.6667, 0.8333, 0.3753], ["N", 0.5, 0.0, 0.3753], ["N", 0.6667, 0.3333, 0.3753], ["N", 0.8333, 0.6667, 0.3753], ["N", 0.8333, 0.1667, 0.3753], ["Ga", 0.0, 0.5, 0.3378], ["Ga", 0.1667, 0.8333, 0.3378], ["Ga", 0.0, 0.0, 0.3378], ["Ga", 0.1667, 0.3333, 0.3378], ["Ga", 0.3333, 0.6667, 0.3378], ["Ga", 0.3333, 0.1667, 0.3378], ["Ga", 0.5, 0.5, 0.3378], ["Ga", 0.6667, 0.8333, 0.3378], ["Ga", 0.5, 0.0, 0.3378], ["Ga", 0.6667, 0.3333, 0.3378], ["Ga", 0.8333, 0.6667, 0.3378], ["Ga", 0.8333, 0.1667, 0.3378], ["N", 0.1667, 0.6667, 0.3256], ["N", 0.3333, 1.0, 0.3256], ["N", 0.1667, 0.1667, 0.3256], ["N", 0.3333, 0.5, 0.3256], ["N", 0.5, 0.8333, 0.3256], ["N", 0.5, 0.3333, 0.3256], ["N", 0.6667, 0.6667, 0.3256], ["N", 0.8333, 1.0, 0.3256], ["N", 0.6667, 0.1667, 0.3256], ["N", 0.8333, 0.5, 0.3256], ["N", 0.0, 0.8333, 0.3256], ["N", 1.0, 0.3333, 0.3256], ["H", 0.3333, 1.0, 0.3061], ["H", 0.1667, 0.1667, 0.3061], ["H", 0.3333, 0.5, 0.3061], ["H", 0.5, 0.8333, 0.3061], ["H", 0.6667, 0.6667, 0.3061], ["H", 0.6667, 0.1667, 0.3061], ["H", 0.8333, 0.5, 0.3061], ["H", 0.0, 0.8333, 0.3061], ["H", 1.0, 0.3333, 0.3061], ["Ga", 0.026, 0.5076, 0.9998], ["Ga", 0.1692, 0.8404, 0.0074], ["Ga", 0.9911, 1.0, 0.9988], ["Ga", 0.1689, 0.3277, 0.9974], ["Ga", 0.3189, 0.656, 0.9991], ["Ga", 0.3368, 0.168, 0.9984], ["Ga", 0.4992, 0.5143, 0.0], ["Ga", 0.6608, 0.8234, 0.0059], ["Ga", 0.4962, 0.9891, 0.9999], ["Ga", 0.6696, 0.3436, 0.9982], ["Ga", 0.8441, 0.6685, 0.9979], ["Ga", 0.8247, 0.1682, 0.9969], ["N", 0.1706, 0.6765, 0.0152], ["N", 0.3384, 0.0031, 0.0133], ["N", 0.1649, 0.1612, 0.0112], ["N", 0.3253, 0.4953, 0.0127], ["N", 0.4913, 0.82, 0.013], ["N", 0.5012, 0.3436, 0.011], ["N", 0.6777, 0.6657, 0.0131], ["N", 0.8238, 0.0006, 0.0123], ["N", 0.6604, 0.1684, 0.011], ["N", 0.8478, 0.5029, 0.0106], ["N", 0.0001, 0.8381, 0.0122], ["N", 0.0004, 0.3283, 0.0105], ["Ga", 0.167, 0.6663, 0.0515], ["Ga", 0.336, 0.0027, 0.0504], ["Ga", 0.1669, 0.1666, 0.0486], ["Ga", 0.3316, 0.4987, 0.0495], ["Ga", 0.4972, 0.8316, 0.0502], ["Ga", 0.5004, 0.3348, 0.0486], ["Ga", 0.6681, 0.6647, 0.0503], ["Ga", 0.8333, 0.0022, 0.0497], ["Ga", 0.6666, 0.1677, 0.0485], ["Ga", 0.8356, 0.5001, 0.0485], ["Ga", 0.9977, 0.8338, 0.05], ["Ga", 0.0002, 0.3318, 0.0485], ["N", 0.0, 0.5, 0.0619], ["N", 0.1667, 0.8333, 0.0619], ["N", 0.0, 0.0, 0.0619], ["N", 0.1667, 0.3333, 0.0619], ["N", 0.3333, 0.6667, 0.0619], ["N", 0.3333, 0.1667, 0.0619], ["N", 0.5, 0.5, 0.0619], ["N", 0.6667, 0.8333, 0.0619], ["N", 0.5, 0.0, 0.0619], ["N", 0.6667, 0.3333, 0.0619], ["N", 0.8333, 0.6667, 0.0619], ["N", 0.8333, 0.1667, 0.0619], ["Ga", 0.0, 0.5, 0.0993], ["Ga", 0.1667, 0.8333, 0.0993], ["Ga", 0.0, 0.0, 0.0993], ["Ga", 0.1667, 0.3333, 0.0993], ["Ga", 0.3333, 0.6667, 0.0993], ["Ga", 0.3333, 0.1667, 0.0993], ["Ga", 0.5, 0.5, 0.0993], ["Ga", 0.6667, 0.8333, 0.0993], ["Ga", 0.5, 0.0, 0.0993], ["Ga", 0.6667, 0.3333, 0.0993], ["Ga", 0.8333, 0.6667, 0.0993], ["Ga", 0.8333, 0.1667, 0.0993], ["N", 0.1667, 0.6667, 0.1116], ["N", 0.3333, 1.0, 0.1116], ["N", 0.1667, 0.1667, 0.1116], ["N", 0.3333, 0.5, 0.1116], ["N", 0.5, 0.8333, 0.1116], ["N", 0.5, 0.3333, 0.1116], ["N", 0.6667, 0.6667, 0.1116], ["N", 0.8333, 1.0, 0.1116], ["N", 0.6667, 0.1667, 0.1116], ["N", 0.8333, 0.5, 0.1116], ["N", 0.0, 0.8333, 0.1116], ["N", 1.0, 0.3333, 0.1116], ["Ga", 0.1667, 0.6667, 0.149], ["Ga", 0.3333, 1.0, 0.149], ["Ga", 0.1667, 0.1667, 0.149], ["Ga", 0.3333, 0.5, 0.149], ["Ga", 0.5, 0.8333, 0.149], ["Ga", 0.5, 0.3333, 0.149], ["Ga", 0.6667, 0.6667, 0.149], ["Ga", 0.8333, 1.0, 0.149], ["Ga", 0.6667, 0.1667, 0.149], ["Ga", 0.8333, 0.5, 0.149], ["Ga", 0.0, 0.8333, 0.149], ["Ga", 1.0, 0.3333, 0.149], ["N", 0.0, 0.5, 0.1612], ["N", 0.1667, 0.8333, 0.1612], ["N", 0.0, 0.0, 0.1612], ["N", 0.1667, 0.3333, 0.1612], ["N", 0.3333, 0.6667, 0.1612], ["N", 0.3333, 0.1667, 0.1612], ["N", 0.5, 0.5, 0.1612], ["N", 0.6667, 0.8333, 0.1612], ["N", 0.5, 0.0, 0.1612], ["N", 0.6667, 0.3333, 0.1612], ["N", 0.8333, 0.6667, 0.1612], ["N", 0.8333, 0.1667, 0.1612], ["Ga", 0.0, 0.5, 0.1986], ["Ga", 0.1667, 0.8333, 0.1986], ["Ga", 0.0, 0.0, 0.1986], ["Ga", 0.1667, 0.3333, 0.1986], ["Ga", 0.3333, 0.6667, 0.1986], ["Ga", 0.3333, 0.1667, 0.1986], ["Ga", 0.5, 0.5, 0.1986], ["Ga", 0.6667, 0.8333, 0.1986], ["Ga", 0.5, 0.0, 0.1986], ["Ga", 0.6667, 0.3333, 0.1986], ["Ga", 0.8333, 0.6667, 0.1986], ["Ga", 0.8333, 0.1667, 0.1986], ["N", 0.1667, 0.6667, 0.2109], ["N", 0.3333, 1.0, 0.2109], ["N", 0.1667, 0.1667, 0.2109], ["N", 0.3333, 0.5, 0.2109], ["N", 0.5, 0.8333, 0.2109], ["N", 0.5, 0.3333, 0.2109], ["N", 0.6667, 0.6667, 0.2109], ["N", 0.8333, 1.0, 0.2109], ["N", 0.6667, 0.1667, 0.2109], ["N", 0.8333, 0.5, 0.2109], ["N", 0.0, 0.8333, 0.2109], ["N", 1.0, 0.3333, 0.2109], ["H", 0.3333, 1.0, 0.2304], ["H", 0.1667, 0.1667, 0.2304], ["H", 0.3333, 0.5, 0.2304], ["H", 0.5, 0.8333, 0.2304], ["H", 0.6667, 0.6667, 0.2304], ["H", 0.6667, 0.1667, 0.2304], ["H", 0.8333, 0.5, 0.2304], ["H", 0.0, 0.8333, 0.2304], ["H", 1.0, 0.3333, 0.2304], ["O", 0.1972, 0.3263, 0.575], ["Ca", 0.7112, 0.5642, 0.8103], ["O", 0.6178, 0.8386, 0.618], ["Ca", 0.4259, 0.9865, 0.6896], ["O", 0.1806, 0.8093, 0.8043], ["O", 0.2571, 0.1958, 0.6189], ["O", 0.6069, 0.8644, 0.842], ["O", 0.9745, 0.864, 0.6286], ["Ca", 0.2983, 0.2186, 0.9322], ["O", 0.9425, 0.5796, 0.6292], ["O", 0.6084, 0.0029, 0.9097], ["O", 0.2988, 0.5341, 0.747], ["Ca", 0.6259, 0.074, 0.8327], ["O", 0.4567, 0.1719, 0.9104], ["Ca", 0.0537, 0.0568, 0.7081], ["Ca", 0.0099, 0.3101, 0.5989], ["O", 0.4517, 0.374, 0.7307], ["Ca", 0.7924, 0.79, 0.5952], ["O", 0.7754, 0.0642, 0.681], ["O", 0.8188, 0.7814, 0.7944], ["O", 0.4401, 0.7881, 0.7846], ["O", 0.832, 0.9712, 0.7268], ["Ta", 0.6752, 0.8875, 0.699], ["O", 0.8566, 0.8908, 0.8665], ["Ta", 0.518, 0.0749, 0.8893], ["Ca", 0.9888, 0.1732, 0.7526], ["O", 0.3995, 0.0501, 0.6496], ["Ca", 0.2139, 0.6045, 0.7844], ["O", 0.3592, 0.1423, 0.9654], ["Ta", 0.374, 0.1758, 0.7286], ["O", 0.8678, 0.6771, 0.9632], ["Ca", 0.5577, 0.6458, 0.6509], ["O", 0.4942, 0.9455, 0.9666], ["O", 0.6777, 0.3698, 0.9635], ["O", 0.5345, 0.3307, 0.6095], ["O", 0.4638, 0.1178, 0.7512], ["O", 0.3863, 0.4867, 0.6187], ["Ca", 0.4553, 0.6714, 0.8197], ["Ca", 0.8442, 0.683, 0.872], ["O", 0.5222, 0.9992, 0.5725], ["Ca", 0.8859, 0.3279, 0.7917], ["Ta", 0.6982, 0.015, 0.5936], ["O", 0.4389, 0.4452, 0.92], ["Ca", 0.7599, 0.4746, 0.6005], ["Ca", 0.4226, 0.7565, 0.7422], ["Ca", 0.9965, 0.7244, 0.7759], ["O", 0.9399, 0.9516, 0.5674], ["Ca", 0.0779, 0.4646, 0.7343], ["O", 0.2133, 0.5436, 0.8271], ["Ca", 0.1125, 0.0282, 0.592], ["Ca", 0.0604, 0.7245, 0.7126], ["O", 0.6341, 0.097, 0.6169], ["Ca", 0.0999, 0.6936, 0.5962], ["O", 0.2895, 0.7244, 0.6188], ["Ca", 0.6639, 0.8547, 0.8833], ["O", 0.3497, 0.1888, 0.5715], ["O", 0.2144, 0.1666, 0.842], ["Ca", 0.6688, 0.1731, 0.7295], ["Ca", 0.4363, 0.0917, 0.602], ["O", 0.507, 0.6205, 0.971], ["O", 0.5282, 0.2126, 0.7017], ["Ca", 0.2351, 0.3268, 0.6492], ["O", 0.6441, 0.2158, 0.8691], ["Ca", 0.8677, 0.99, 0.6481], ["Ca", 0.3269, 0.3797, 0.7682], ["Ca", 0.0785, 0.6429, 0.8338], ["O", 0.4604, 0.1121, 0.8155], ["Ca", 0.4325, 0.6744, 0.5943], ["O", 0.7626, 0.5291, 0.6728], ["O", 0.1676, 0.5646, 0.972], ["Ca", 0.0784, 0.0188, 0.8742], ["Ca", 0.4774, 0.8973, 0.6394], ["O", 0.8079, 0.1661, 0.9617], ["Ca", 0.1315, 0.592, 0.6527], ["O", 0.0651, 0.8034, 0.8606], ["O", 0.0964, 0.2777, 0.7159], ["O", 0.858, 0.1582, 0.8197], ["O", 0.874, 0.6966, 0.7352], ["Ca", 0.1741, 0.9948, 0.6551], ["Ca", 0.3289, 0.4652, 0.7086], ["O", 0.837, 0.6411, 0.5725], ["O", 0.1035, 0.3427, 0.7831], ["Ca", 0.7555, 0.7877, 0.7533], ["Ta", 0.8799, 0.6771, 0.6498], ["O", 0.1555, 0.6977, 0.7493], ["Ca", 0.376, 0.9541, 0.7832], ["O", 0.1124, 0.5313, 0.6938], ["O", 0.075, 0.1213, 0.6679], ["O", 0.8138, 0.1732, 0.5705], ["O", 0.0642, 0.3719, 0.6411], ["O", 0.4927, 0.5062, 0.5717], ["Ca", 0.2503, 0.9672, 0.836], ["Ca", 0.8722, 0.5031, 0.9433], ["Ca", 0.8207, 0.9335, 0.8253], ["O", 0.1915, 0.3153, 0.9623], ["O", 0.2112, 0.1446, 0.7476], ["O", 0.7173, 0.8006, 0.9229], ["O", 0.8642, 0.2858, 0.7501], ["Ca", 0.5494, 0.1503, 0.9495], ["O", 0.7217, 0.6248, 0.6268], ["Ca", 0.4438, 0.3008, 0.8295], ["O", 0.6435, 0.84, 0.5706], ["Ca", 0.5425, 0.3133, 0.6613], ["Ca", 0.6423, 0.5878, 0.9403], ["O", 0.0079, 0.4907, 0.5748], ["Ca", 0.9944, 0.1694, 0.9427], ["Ca", 0.9363, 0.8578, 0.9333], ["O", 0.3906, 0.9501, 0.8673], ["O", 0.0819, 0.0749, 0.9157], ["O", 0.7584, 0.7966, 0.6762], ["O", 0.6447, 0.5049, 0.8524], ["Ca", 0.3232, 0.5238, 0.9448], ["O", 0.4714, 0.4709, 0.8029], ["O", 0.5887, 0.7113, 0.7214], ["Ca", 0.1166, 0.3053, 0.8245], ["O", 0.509, 0.8078, 0.6754], ["O", 0.185, 0.8831, 0.5731], ["Ca", 0.6657, 0.9313, 0.9473], ["O", 0.9046, 0.534, 0.8032], ["Ca", 0.9787, 0.2822, 0.6807], ["Ca", 0.6698, 0.5647, 0.7084], ["Ta", 0.383, 0.3496, 0.5961], ["O", 0.2489, 0.0204, 0.7051], ["O", 0.0523, 0.7673, 0.6701], ["O", 0.5608, 0.9502, 0.7188], ["O", 0.9362, 0.9829, 0.9657], ["O", 0.7848, 0.5541, 0.9106], ["O", 0.4403, 0.4404, 0.6734], ["Ca", 0.5834, 0.4016, 0.8904], ["O", 0.8748, 0.0674, 0.6086]]}, "definitions": "The barrier for holes is the channel's valence edge less the insulator's, and that for electrons is the insulator's conduction edge less the channel's. By our own rule, the glass's valence edge passes over one filled level for every 20 anions, which in oxides usually puts it 0.2 to 0.7 eV under the highest, and with nitrogen can put it further. Its conduction edge passes over up to as many empty levels that are spread over fewer than ten atoms.", "run_times": ["r²SCAN and HSE06 on the channel's crystal (4 atoms): 11 s on 16 vCPUs (Intel Xeon).", "melt, quench and vibrations of the glass with PET-MAD, 6 runs (121 atoms): 1,080 to 2,805 s each on 4 vCPUs (AMD EPYC, Intel Xeon).", "r²SCAN relaxation of the glass in the DFT code, 6 runs (121 atoms): 363 to 1,570 s each on 16 vCPUs (Intel Xeon).", "levels of the glass in the DFT code, once with HSE06 and twice with dielectric-dependent PBE0, 6 runs (121 atoms): 495 to 1,186 s each on 16 vCPUs (Intel Xeon).", "melt and quench of the insulator on the channel with PET-MAD, 10 runs (298 atoms): 1,281 to 9,546 s each on 16 vCPUs (AMD EPYC).", "r²SCAN relaxation of the stack in the DFT code, 10 runs (388 atoms): 786 to 1,795 s each on 16 vCPUs (Intel Xeon)."]}